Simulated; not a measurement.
{"formula": "SeS2", "space_group": "P1", "property": "spin–orbit splittings at the band edges", "method": {"name": "r²SCAN with spin–orbit coupling", "program": "dft", "known_error": "In our tests on 11 semiconductors with no atom heavier than tellurium, r²SCAN's split-off energies were typically 5% under the measured ones (in Carrier and Wei, arXiv:cond-mat/0403409), while its gaps are usually too narrow, and its spin splittings have had only one test against measurement (Sakano et al., arXiv:1205.3005)."}, "notes": ["The bands, and so the gap, were made self-consistent with spin–orbit coupling, with no atom moved.", "Coordinates of k are in the reciprocal axes of the conventional cell.", "The remaining notes are on the crystal's structure and ground state.", "The gap in r²SCAN+rVV10 is typically 20 to 30% too narrow, by our tests."], "structure": {"cell": {"a": 5.006, "b": 6.242, "c": 6.708, "alpha": 111.83, "beta": 101.57, "gamma": 110.14}, "sites": [["Se", "1a", 0, 0, 0], ["Se", "1a", 0.5018, 0.7573, 0.4695], ["S", "1a", 0.2231, 0.1607, 0.3757], ["S", "1a", 0.5373, 0.6671, 0.9364], ["S", "1a", 0.6181, 0.1232, 0.4623], ["S", "1a", 0.6185, 0.5357, 0.1529]], "relaxed_in": "r²SCAN+rVV10", "starting_structure": "a calculated one from the Alexandria database"}, "values": {"r²SCAN_gap_without_the_coupling_eV": 1.45, "r²SCAN_gap_with_the_coupling_eV": 1.43, "valence_top_at": "near k = (0.48, −0.48, 0.02)", "conduction_bottom_at": "near k = (0.17, −0.54, 0.04)", "valence_spin_splitting_meV": 6, "valence_spin_splitting_coefficient_α_eV_Å": 0.1, "conduction_spin_splitting_meV": 35}, "ground_state": {"method": "r²SCAN+rVV10", "program": "dft", "energy_above_hull_meV_per_atom": 107, "magnetic_order": "none"}, "notes_on_the_results": {"notes": ["Without the coupling, neither edge is a threefold level that lies clear of the other bands, so no split-off energy is given.", "Spins at the valence edge: the band's two branches lie 5.7 meV apart. The edge lies 0.037 Å⁻¹ from the zone-boundary point k = (0.5, −0.5, 0), where time reversal makes them meet, and 1.2 meV higher than the band there. Near that point they part by 2αk, with a linear coefficient α of 0.10 eV Å roughly along [0 1 3] and under 0.05 across it. The spins mix Rashba's pattern with Dresselhaus's. Their component along any one axis makes up at most 87% of their squared length, with each direction of k weighted by its splitting squared. Rashba's pattern makes up 33% of the spins' squared length, with the same weights.", "Spins at the conduction edge: the band's two branches lie 35 meV apart, with their spins roughly along [2 0 1]. The edge is a valley away from the k-points at which time reversal makes them meet, so it has no linear coefficient. Of such points the band comes nearest to the edge at the zone-boundary point k = (0, 0.5, 0), 24 meV higher, near which its branches part by 2αk, with α of 0.20 eV Å roughly along [1 1 3] and next to nothing across it.", "The remaining notes are on the crystal's structure and ground state.", "Another structure of this formula, one from Alexandria in space group P1 too but with its atoms arranged differently, lies 62 meV per atom below the crystal."]}, "run_times": {"this_property": ["r²SCAN single point, 2 runs (6 atoms): 19 s (60 k-points) and 25 s (240 k-points) on 4 vCPUs (Intel Xeon).", "r²SCAN single point with band energies (6 atoms, 60 k-points, bands at 204 k-points): 8 s on 16 vCPUs (Intel Xeon).", "r²SCAN single point with band energies, 2 runs (6 atoms, 60 k-points): 11 s (bands at 74 k-points) and 22 s (bands at 30 k-points) on 4 vCPUs (Intel Xeon).", "r²SCAN+SOC single point with band energies (6 atoms, 60 k-points, with a search for the band edges over many further k-points): 36 s on 16 vCPUs (Intel Xeon).", "Together these used 17 vCPU-minutes."]}}